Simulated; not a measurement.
{"material": "amorphous SiO₂/largely crystalline HfO₂ with an oxide layer of 75% Ti and 25% Ta", "family": "dipole layers between amorphous silica and largely crystalline hafnia", "design": {"dopant": "Ti", "codopant": "Ta", "share": 25}, "added_cations_1e14_per_cm2": {"Ta": 1.81, "Ti": 5.44}, "method": "Learned potentials made this structure. NEP89 quenched the two films, and PET-MAD relaxed them, and then, with every mass set to 25 u, melted the middle of the stack at 5000 K, held it at 3200 K for 4.5 ps, cooled it to 1400 K in 9 ps and then to 100 K, and relaxed it. r²SCAN at 500 eV (PAW, Γ point, dipole correction) then relaxed it for up to 12 steps, towards 0.12 eV/Å. Atoms tagged 0 stayed where the potentials put them, and those tagged 2 moved as one body. The undoped stacks' and crystalline oxides' values were calculated beforehand in the DFT code, with the same PAW files. A threshold shift is the vacuum step of a blank, which is the same stack with a layer of HfO₂, less this stack's.", "check_against_measurements": "This method missed its check: for six elements, differences between mean shifts were 0.32 V off, where 0.25 was allowed and predicting no change gives 0.44. That supports a large change's direction, and not its size. The other quantities are unchecked. Measured with Ti alone, in other stacks: about +0.25 V for 1 nm of its oxide (Maeng et al., Applied Physics Letters 96, 082905, 2010).", "limits": "There is no silicon channel, gate metal or fixed charge, and the layer was put at the interface by hand. The potentials have no explicit long-range electrostatics. PET-MAD's energies favour large dipoles more than r²SCAN's do, so it probably exaggerates differences between layers. The slab's free faces can set its gap. The melt's height is fixed by an assumed volume for each oxide, which the added thickness mostly repeats.", "note": "This is one small glass. Its step scatters from glass to glass by 0.6 to 1.2 V, depending on the layer, so only the mean of many is a prediction. A state's shares are as the DFT code divides it among the atoms, and another division would give other shares.", "zero_of_the_shifts": "The blank only adds HfO₂ to HfO₂, which should shift nothing, yet its vacuum step lies 0.26 ± 0.05 V from that of the stack with no layer, for an unknown cause. So the zero of these shifts is unsure by about that much, and those from the blank were mostly more negative than the measured ones.", "threshold_shift_of_all_cells_V": {"mean": -0.002, "standard_error": 0.066, "cells": 128, "mean_from_the_stack_with_no_layer": 0.263}, "r2SCAN": {"vacuum_step_hafnia_less_silica_eV": -1.655, "slab_gap_eV": 3.163, "highest_filled_state_shares": {"O": 0.95, "Si": 0.01, "Hf": 0.01, "Ti": 0.02, "Ta": 0.0}, "lowest_empty_state_shares": {"O": 0.19, "Si": 0.01, "Hf": 0.0, "Ti": 0.79, "Ta": 0.01}, "threshold_shift_V": 0.155, "largest_force_left_eV_per_angstrom": 0.091, "dopants": {"Ta": {"effective_coordination_number": 5.06, "oxygen_bond_angstrom": 1.93, "share_of_its_oxygens_on_Si": 0.6, "share_of_its_oxygens_on_Hf": 0.2}, "Ti": {"effective_coordination_number": 4.16, "oxygen_bond_angstrom": 1.854, "share_of_its_oxygens_on_Si": 0.5, "share_of_its_oxygens_on_Hf": 0.27}}, "Si_O_Si_bridges": 39, "oxygens_on_one_Si": 19, "O_O_bonds": 0}, "structure_from_the_learned_potentials": {"cell_angstrom": [10.5, 10.5, 29.0], "elements": "O Si O O O O Si O O O Si O O O Si O O Si O Si O Si O O O Si O Si Si O Si Si O O O O Si O O O O O Si O O O O O Si Si Si Si O O O O O O O O Si O O Si Si Si O O Si O Si O O Hf O Hf Hf Hf Hf O Hf O Hf Hf O O Hf O Hf O Hf O Hf O O Hf O O O Hf O Hf O O O O O O O O O O Hf O O O O O O O O O O O Hf Hf Hf O Hf O O Hf O O O O Hf O Hf O Hf O O O Ti O O O O O O Ti Ta O O O Ti Ti O Ti O O O O Ta O O O Ti", "tags": "0101000010011010010001010111010000100011110111101101010110111110100100111122112212211212121122221111122122211221212221111222122111121211122221211111111111111111111111111", "positions_angstrom": [[2.121, 7.28, 5.129], [6.059, 8.654, 9.879], [10.264, 1.556, 7.864], [3.722, 0.842, 16.308], [2.691, 8.242, 7.619], [8.355, 8.876, 6.684], [4.831, 10.38, 6.013], [0.05, 10.174, 5.904], [0.718, 5.895, 16.398], [6.27, 8.581, 8.252], [0.687, 0.964, 6.641], [1.916, 9.586, 11.087], [1.536, 2.568, 9.703], [10.127, 7.461, 5.5], [0.758, 8.636, 11.741], [0.096, 8.623, 7.916], [5.405, 4.219, 6.279], [5.185, 5.88, 10.083], [1.073, 3.748, 7.469], [0.381, 2.865, 8.624], [3.674, 9.359, 5.435], [9.317, 3.674, 10.994], [3.021, 3.514, 5.606], [7.224, 9.417, 10.75], [0.8, 4.905, 5.145], [6.043, 7.622, 13.633], [5.145, 6.372, 13.112], [2.344, 1.829, 16.195], [0.868, 6.426, 5.713], [3.834, 0.301, 12.39], [1.425, 3.586, 5.894], [3.498, 0.993, 8.236], [4.831, 1.484, 5.539], [4.603, 10.494, 7.605], [4.584, 9.169, 10.342], [6.742, 6.724, 6.522], [9.913, 8.779, 6.454], [4.023, 2.496, 7.838], [3.393, 0.822, 9.812], [1.65, 4.889, 10.906], [9.673, 4.086, 14.068], [9.152, 5.222, 11.497], [6.857, 8.356, 6.766], [3.691, 6.37, 10.479], [1.582, 7.257, 12.145], [9.636, 3.59, 9.41], [5.581, 4.694, 11.134], [1.055, 6.288, 7.332], [2.144, 6.399, 10.882], [5.638, 4.863, 12.768], [1.317, 7.613, 8.222], [7.331, 0.594, 14.805], [0.813, 2.128, 5.491], [9.803, 8.51, 10.971], [2.126, 0.716, 7.383], [2.921, 2.043, 14.54], [2.806, 2.793, 12.029], [6.137, 9.443, 5.77], [8.253, 2.713, 11.725], [1.354, 7.206, 9.735], [3.453, 10.182, 10.961], [0.146, 3.046, 11.792], [5.251, 8.965, 13.288], [5.452, 5.758, 6.892], [3.167, 3.285, 13.53], [3.242, 7.932, 6.101], [4.287, 6.706, 6.286], [6.183, 7.107, 10.363], [4.372, 2.923, 6.295], [5.309, 5.519, 8.499], [1.608, 3.306, 11.13], [10.33, 1.25, 13.972], [0.869, 1.971, 19.95], [7.858, 5.741, 18.439], [2.566, 3.359, 21.85], [4.316, 4.773, 22.336], [4.488, 5.642, 18.493], [9.544, 3.081, 19.75], [4.315, 10.02, 22.349], [6.07, 5.885, 22.055], [6.066, 8.384, 19.708], [9.564, 3.355, 21.854], [0.815, 4.77, 22.336], [2.622, 8.554, 19.832], [7.598, 7.501, 12.897], [2.565, 0.633, 22.053], [9.595, 8.387, 19.71], [4.314, 8.646, 23.821], [0.775, 0.552, 18.493], [7.812, 3.398, 23.808], [4.295, 0.528, 18.253], [7.824, 4.478, 20.185], [9.566, 2.104, 23.437], [2.565, 8.607, 21.866], [4.312, 3.401, 23.806], [0.817, 10.018, 22.349], [9.592, 1.766, 18.125], [1.057, 7.256, 19.652], [4.184, 7.224, 19.734], [0.745, 5.642, 18.482], [4.157, 8.938, 15.584], [7.818, 4.771, 22.339], [0.815, 6.205, 23.866], [7.695, 9.741, 19.966], [4.316, 0.962, 23.866], [6.063, 3.36, 21.852], [6.063, 8.608, 21.866], [2.597, 4.751, 18.342], [9.925, 6.506, 14.258], [0.816, 0.961, 23.867], [0.818, 3.399, 23.806], [7.869, 7.219, 19.917], [2.566, 7.352, 23.445], [4.228, 1.962, 19.776], [7.821, 6.204, 23.869], [9.565, 0.628, 22.058], [6.068, 0.633, 22.055], [2.516, 9.832, 18.321], [9.576, 4.491, 18.298], [4.701, 3.778, 13.507], [2.176, 9.844, 14.295], [9.567, 5.883, 22.051], [9.564, 8.604, 21.864], [4.316, 6.206, 23.865], [6.092, 2.985, 19.719], [7.814, 10.018, 22.351], [6.066, 2.109, 23.436], [0.805, 4.492, 20.208], [2.576, 3.189, 19.724], [6.168, 6.956, 18.15], [0.798, 9.75, 20.243], [2.566, 2.109, 23.435], [4.386, 9.765, 20.214], [2.564, 5.885, 22.05], [3.979, 6.6, 16.832], [9.643, 7.055, 18.12], [7.962, 0.573, 18.253], [7.816, 0.959, 23.871], [9.567, 7.351, 23.445], [0.816, 8.646, 23.821], [6.068, 7.354, 23.446], [4.337, 4.44, 20.228], [7.811, 8.645, 23.822], [7.85, 1.948, 19.926], [5.199, 7.904, 16.569], [6.117, 4.401, 18.244], [7.981, 10.243, 13.525], [10.469, 9.238, 13.054], [2.448, 2.015, 17.927], [5.554, 9.363, 17.944], [6.109, 1.504, 18.185], [9.096, 2.442, 13.42], [4.14, 10.305, 14.26], [1.341, 3.233, 16.005], [7.802, 0.144, 16.273], [7.126, 4.807, 13.406], [8.692, 5.685, 13.194], [0.768, 4.592, 15.026], [9.661, 9.766, 18.291], [8.401, 9.064, 12.107], [5.736, 0.708, 14.657], [10.048, 8.8, 15.749], [6.366, 7.533, 15.209], [2.165, 4.534, 13.88], [0.438, 10.122, 14.753], [8.2, 6.036, 16.392], [7.801, 2.14, 14.567], [1.086, 0.699, 16.321], [9.646, 6.996, 16.068]]}, "structure_after_r2SCAN": {"cell_angstrom": [10.5, 10.5, 29.0], "elements": "O Si O O O O Si O O O Si O O O Si O O Si O Si O Si O O O Si O Si Si O Si Si O O O O Si O O O O O Si O O O O O Si Si Si Si O O O O O O O O Si O O Si Si Si O O Si O Si O O Hf O Hf Hf Hf Hf O Hf O Hf Hf O O Hf O Hf O Hf O Hf O O Hf O O O Hf O Hf O O O O O O O O O O Hf O O O O O O O O O O O Hf Hf Hf O Hf O O Hf O O O O Hf O Hf O Hf O O O Ti O O O O O O Ti Ta O O O Ti Ti O Ti O O O O Ta O O O Ti", "tags": "0101000010011010010001010111010000100011110111101101010110111110100100111122112212211212121122221111122122211221212221111222122111121211122221211111111111111111111111111", "positions_angstrom": [[2.121, 7.28, 5.129], [6.178, 8.616, 9.882], [10.264, 1.556, 7.864], [4.023, 0.741, 16.249], [2.691, 8.242, 7.619], [8.355, 8.876, 6.684], [4.831, 10.38, 6.013], [0.05, 10.174, 5.904], [1.037, 5.806, 16.346], [6.27, 8.581, 8.252], [0.687, 0.964, 6.641], [2.076, 9.506, 11.109], [1.57, 2.487, 9.652], [10.127, 7.461, 5.5], [0.93, 8.54, 11.74], [0.096, 8.623, 7.916], [5.405, 4.219, 6.279], [5.319, 5.85, 10.087], [1.073, 3.748, 7.469], [0.381, 2.865, 8.624], [3.674, 9.359, 5.435], [9.467, 3.626, 11.06], [3.021, 3.514, 5.606], [7.375, 9.357, 10.734], [0.8, 4.905, 5.145], [6.291, 7.52, 13.608], [5.38, 6.27, 13.125], [2.643, 1.722, 16.152], [0.868, 6.426, 5.713], [4.032, 0.228, 12.381], [1.425, 3.586, 5.894], [3.498, 0.993, 8.236], [4.831, 1.484, 5.539], [4.603, 10.494, 7.605], [4.715, 9.123, 10.352], [6.742, 6.724, 6.522], [9.913, 8.779, 6.454], [4.023, 2.496, 7.838], [3.457, 0.775, 9.814], [1.821, 4.81, 10.777], [9.936, 4.022, 14.123], [9.351, 5.174, 11.562], [6.857, 8.356, 6.766], [3.851, 6.344, 10.559], [1.714, 7.141, 12.132], [9.677, 3.571, 9.461], [5.795, 4.655, 11.096], [1.055, 6.288, 7.332], [2.283, 6.331, 10.843], [5.874, 4.77, 12.736], [1.317, 7.613, 8.222], [7.589, 0.485, 14.803], [0.813, 2.128, 5.491], [9.976, 8.448, 10.957], [2.126, 0.716, 7.383], [3.17, 1.938, 14.481], [2.974, 2.716, 11.949], [6.137, 9.443, 5.77], [8.453, 2.631, 11.814], [1.482, 7.173, 9.721], [3.592, 10.134, 10.955], [0.334, 3.02, 11.803], [5.509, 8.869, 13.257], [5.452, 5.758, 6.892], [3.397, 3.171, 13.449], [3.242, 7.932, 6.101], [4.287, 6.706, 6.286], [6.341, 7.065, 10.336], [4.372, 2.923, 6.295], [5.309, 5.519, 8.499], [1.765, 3.238, 11.063], [10.62, 1.156, 13.936], [1.2, 1.834, 19.902], [8.192, 5.604, 18.395], [2.903, 3.202, 21.804], [4.654, 4.616, 22.29], [4.826, 5.505, 18.429], [9.87, 2.94, 19.7], [4.653, 9.863, 22.304], [6.408, 5.728, 22.01], [6.399, 8.239, 19.67], [9.902, 3.198, 21.808], [1.153, 4.614, 22.29], [2.962, 8.429, 19.788], [7.818, 7.404, 12.854], [2.903, 0.476, 22.008], [9.935, 8.24, 19.669], [4.652, 8.489, 23.776], [1.094, 0.416, 18.45], [8.149, 3.241, 23.763], [4.622, 0.409, 18.209], [8.164, 4.333, 20.135], [9.904, 1.947, 23.392], [2.903, 8.45, 21.82], [4.65, 3.244, 23.761], [1.154, 9.862, 22.304], [9.899, 1.618, 18.085], [1.414, 7.124, 19.575], [4.506, 7.088, 19.668], [1.079, 5.501, 18.428], [4.477, 8.851, 15.576], [8.155, 4.614, 22.294], [1.153, 6.048, 23.821], [8.016, 9.599, 19.938], [4.654, 0.805, 23.82], [6.4, 3.204, 21.806], [6.401, 8.451, 21.82], [2.933, 4.625, 18.294], [10.186, 6.483, 14.229], [1.154, 0.804, 23.822], [1.156, 3.242, 23.761], [8.206, 7.077, 19.881], [2.904, 7.195, 23.4], [4.544, 1.823, 19.735], [8.159, 6.048, 23.824], [9.903, 0.471, 22.013], [6.406, 0.476, 22.01], [2.847, 9.713, 18.278], [9.916, 4.346, 18.241], [4.93, 3.65, 13.411], [2.458, 9.702, 14.277], [9.905, 5.726, 22.006], [9.902, 8.447, 21.819], [4.653, 6.049, 23.82], [6.417, 2.854, 19.67], [8.152, 9.861, 22.306], [6.404, 1.952, 23.391], [1.135, 4.358, 20.157], [2.905, 3.061, 19.676], [6.503, 6.822, 18.113], [1.137, 9.609, 20.197], [2.904, 1.952, 23.39], [4.718, 9.628, 20.169], [2.902, 5.728, 22.005], [4.315, 6.483, 16.782], [9.97, 6.908, 18.093], [8.271, 0.426, 18.237], [8.154, 0.803, 23.826], [9.905, 7.194, 23.4], [1.154, 8.489, 23.776], [6.405, 7.197, 23.401], [4.683, 4.302, 20.172], [8.149, 8.488, 23.777], [8.173, 1.805, 19.891], [5.52, 7.8, 16.541], [6.458, 4.268, 18.196], [8.227, 10.152, 13.517], [10.667, 9.128, 13.062], [2.77, 1.893, 17.886], [5.886, 9.242, 17.92], [6.428, 1.389, 18.149], [9.37, 2.368, 13.472], [4.416, 10.207, 14.231], [1.655, 3.135, 16.008], [8.031, -0.035, 16.259], [7.349, 4.69, 13.406], [8.914, 5.615, 13.257], [1.065, 4.475, 15.024], [9.98, 9.626, 18.268], [8.575, 8.994, 12.063], [6.004, 0.652, 14.582], [10.361, 8.725, 15.768], [6.676, 7.434, 15.173], [2.421, 4.432, 13.833], [0.723, 10.014, 14.718], [8.526, 5.914, 16.344], [8.124, 2.024, 14.662], [1.384, 0.601, 16.284], [9.956, 6.907, 16.039]]}, "run_times": ["melt and quench of 2 cells with the learned potential PET-MAD, 64 runs (169 atoms): 2,321 to 8,262 s each on 4 vCPUs (AMD EPYC, Intel Xeon).", "r²SCAN relaxation, 128 runs (169 atoms): 108 to 1,834 s each on 16 vCPUs (AMD EPYC, Intel Xeon).", "HSE06 single point, 4 runs (169 atoms): 456 to 996 s each on 16 vCPUs (AMD EPYC, Intel Xeon)."]}